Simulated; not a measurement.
{"material": "amorphous Ta₀.₇Ga₀.₃O₂.₂ on Si", "family": "amorphous insulators on silicon, germanium and other cubic channels", "design": {"channel": "Si", "host": "Ta", "guest": "Ga", "share": 0.3, "nitrogen": 0}, "what": "one cell of amorphous Ta₀.₇Ga₀.₃O₂.₂", "formula": "Ga9Ta21O66", "method": "Quenched from the melt with the learned potential PET-MAD, which also gave the vibrations, and relaxed with its cell in r²SCAN (our DFT code). The gap with vibrations is from one snapshot, so its difference from the gap at rest is noisy. A gap is at Γ. It passes over one filled level for every 20 anions, and up to as many empty ones that are spread over fewer than ten atoms. The optical permittivity is from r²SCAN in VASP.", "check_against_measurements": {"summary": "This method failed its check, against internal photoemission from one group on 12 channels and photoemission from seven groups on silicon. Between channels, a change in the insulator's conduction edge over the channel's valence edge was 0.68 eV off (root mean square), where 0.5 was allowed and predicting no change gives 0.70. A change of insulator was 0.69 eV off for electrons, against 0.64, and 0.87 for holes, against 0.92. Without silica, both were about twice as far off as predicting no change. Against internal photoemission, the conduction edges of insulators other than silica lay 0.5 eV too low on silicon, on average, and 0.5 eV too high on germanium. Barriers for holes were 0.7 eV too high on average, and Al₂O₃'s and HfO₂'s on silicon 0.9 to 2.3 eV too high. Nine of the alloy channels weren't compared, SiGe among them. The channel's gap, which the barrier for electrons subtracts, is unchecked, as are the density, the permittivity and the bonds.", "properties": {}}, "caveats": ["By our own rule, a cell is partly crystallised if its cations' strongest Bragg peak is over half a perfect crystal's. Glassy ones have 0.15 to 0.4 of it, and some lie between.", "The hybrid's gaps of these glasses can miss those of real films by about 2 eV either way. Silica's is 9.9 eV against a measured 8.9 (Afanas'ev and Stesmans, 2000)."], "quench_ps": 15.0, "partly_crystallised": false, "density_g_cm3": 5.627, "optical_permittivity_zz": 3.385, "gap_ev": {"r2scan": 4.049, "hse06": 5.165, "dielectric_dependent_pbe0": 6.374, "dielectric_dependent_pbe0_with_vibrations": 6.1}, "cations": {"Ga": {"anions_around": 4.222, "median_bond_angstrom": 1.862}, "Ta": {"anions_around": 5.524, "median_bond_angstrom": 1.946}}, "largest_force_left_ev_angstrom": 0.046, "structure_from_learned_potential": {"lattice_angstrom": [[11.708, 0.0, 0.0], [0.0, 11.708, 0.0], [0.0, 0.0, 11.708]], "sites_fractional": [["O", 0.8192, 0.6669, 0.0221], ["Ta", 0.0946, 0.1678, 0.3416], ["O", 0.8261, 0.6432, 0.7636], ["O", 0.9456, 0.4195, 0.1664], ["Ta", 0.5972, 0.5056, 0.4574], ["Ta", 0.9464, 0.0336, 0.1098], ["O", 0.2489, 0.1887, 0.3924], ["O", 0.6325, 0.142, 0.2936], ["O", 0.4478, 0.0177, 0.4188], ["O", 0.8919, 0.9852, 0.4793], ["Ta", 0.0301, 0.898, 0.3872], ["O", 0.9055, 0.4423, 0.9221], ["Ta", 0.1685, 0.5561, 0.6194], ["O", 0.983, 0.1813, 0.6166], ["O", 0.613, 0.3406, 0.1195], ["Ga", 0.1891, 0.704, 0.2276], ["Ta", 0.0098, 0.0123, 0.6089], ["O", 0.923, 0.4878, 0.4583], ["Ta", 0.355, 0.5277, 0.1207], ["O", 0.8858, 0.9274, 0.6802], ["O", 0.3891, 0.2955, 0.9805], ["Ga", 0.0492, 0.9226, 0.8788], ["O", 0.8018, 0.296, 0.5043], ["O", 0.6785, 0.8594, 0.6608], ["O", 0.1459, 0.8339, 0.2957], ["O", 0.8162, 0.7247, 0.5196], ["O", 0.5467, 0.3636, 0.5744], ["O", 0.3859, 0.1974, 0.6143], ["O", 0.7113, 0.8036, 0.1853], ["O", 0.6414, 0.6432, 0.3782], ["Ga", 0.3884, 0.1493, 0.4662], ["O", 0.0981, 0.2988, 0.9794], ["O", 0.9315, 0.8714, 0.1228], ["O", 0.2111, 0.635, 0.7568], ["O", 0.015, 0.6146, 0.6273], ["O", 0.6026, 0.2077, 0.9451], ["O", 0.4849, 0.376, 0.8021], ["O", 0.9226, 0.1968, 0.1304], ["O", 0.0477, 0.0345, 0.9925], ["Ta", 0.6712, 0.2546, 0.5807], ["Ga", 0.7343, 0.1316, 0.9433], ["Ga", 0.5996, 0.0295, 0.4027], ["O", 0.9001, 0.8609, 0.8949], ["O", 0.8333, 0.6125, 0.2722], ["O", 0.1603, 0.2279, 0.2091], ["Ta", 0.952, 0.3234, 0.0332], ["O", 0.7187, 0.2568, 0.7278], ["Ta", 0.5575, 0.3601, 0.9604], ["Ta", 0.3936, 0.3431, 0.6792], ["O", 0.261, 0.3166, 0.7845], ["O", 0.2406, 0.6686, 0.0772], ["O", 0.212, 0.6299, 0.4891], ["O", 0.3267, 0.6319, 0.2621], ["O", 0.9062, 0.8094, 0.3402], ["O", 0.6434, 0.1061, 0.537], ["Ta", 0.7604, 0.8962, 0.7916], ["Ga", 0.3155, 0.5501, 0.3989], ["O", 0.0851, 0.9967, 0.7474], ["O", 0.7298, 0.0451, 0.8146], ["O", 0.1656, 0.8234, 0.908], ["Ga", 0.8836, 0.596, 0.902], ["O", 0.099, 0.0499, 0.4617], ["O", 0.0642, 0.8617, 0.5381], ["O", 0.2494, 0.4041, 0.1229], ["O", 0.0758, 0.6012, 0.271], ["O", 0.7074, 0.5266, 0.5733], ["Ga", 0.7833, 0.8869, 0.5444], ["O", 0.2391, 0.4197, 0.3651], ["O", 0.4253, 0.4362, 0.2366], ["O", 0.6354, 0.3918, 0.3537], ["O", 0.2701, 0.5119, 0.9386], ["O", 0.4508, 0.556, 0.4707], ["O", 0.6837, 0.4315, 0.895], ["Ta", 0.9496, 0.5155, 0.2988], ["O", 0.0974, 0.4071, 0.595], ["Ta", 0.9588, 0.3311, 0.56], ["O", 0.4806, 0.512, 0.0281], ["Ta", 0.8537, 0.5961, 0.6129], ["O", 0.8826, 0.4207, 0.6832], ["O", 0.4177, 0.2175, 0.1874], ["O", 0.8484, 0.2428, 0.9251], ["O", 0.0144, 0.0361, 0.2668], ["Ta", 0.75, 0.7529, 0.3321], ["Ta", 0.3023, 0.3069, 0.268], ["Ta", 0.2524, 0.352, 0.9388], ["Ta", 0.1817, 0.6666, 0.9141], ["O", 0.7932, 0.0229, 0.0473], ["Ga", 0.8006, 0.3621, 0.8156], ["O", 0.3134, 0.4672, 0.6218], ["O", 0.0075, 0.2852, 0.3996], ["O", 0.4383, 0.2804, 0.3857], ["O", 0.6865, 0.8913, 0.4074], ["Ta", 0.5551, 0.2757, 0.2549], ["O", 0.6836, 0.8384, 0.9255], ["Ta", 0.7957, 0.8194, 0.0429], ["O", 0.036, 0.6258, 0.9282]]}, "structure_after_r2scan": {"lattice_angstrom": [[11.914, 0.33, 0.098], [0.33, 11.644, 0.056], [0.098, 0.056, 11.673]], "sites_fractional": [["O", 0.8387, 0.6697, 0.0296], ["Ta", 0.0944, 0.1662, 0.3432], ["O", 0.8215, 0.6532, 0.7643], ["O", 0.9473, 0.4195, 0.1611], ["Ta", 0.597, 0.5135, 0.4619], ["Ta", 0.9522, 0.0327, 0.1073], ["O", 0.2425, 0.1904, 0.4024], ["O", 0.6301, 0.1515, 0.3002], ["O", 0.4511, 0.0198, 0.4286], ["O", 0.8954, 0.0017, 0.468], ["Ta", 0.0236, 0.898, 0.3838], ["O", 0.8958, 0.4434, 0.9199], ["Ta", 0.1614, 0.5522, 0.6158], ["O", 0.9919, 0.1837, 0.6058], ["O", 0.6051, 0.3418, 0.1197], ["Ga", 0.1767, 0.6962, 0.2273], ["Ta", 0.0136, 0.0119, 0.6059], ["O", 0.9188, 0.4886, 0.4663], ["Ta", 0.3451, 0.5229, 0.1194], ["O", 0.8795, 0.9675, 0.6786], ["O", 0.3923, 0.2905, 0.9824], ["Ga", 0.052, 0.9217, 0.8734], ["O", 0.8019, 0.2975, 0.5056], ["O", 0.6999, 0.864, 0.6564], ["O", 0.1407, 0.83, 0.2932], ["O", 0.8146, 0.7113, 0.5086], ["O", 0.5514, 0.3582, 0.5767], ["O", 0.3948, 0.1923, 0.6223], ["O", 0.7237, 0.807, 0.1934], ["O", 0.6409, 0.6483, 0.3819], ["Ga", 0.3826, 0.152, 0.4726], ["O", 0.0986, 0.2995, 0.9781], ["O", 0.9429, 0.8696, 0.1198], ["O", 0.2111, 0.6243, 0.7509], ["O", 0.0089, 0.6101, 0.6309], ["O", 0.6077, 0.2106, 0.9465], ["O", 0.4811, 0.3794, 0.8023], ["O", 0.9229, 0.1973, 0.1262], ["O", 0.0496, 0.0338, 0.9861], ["Ta", 0.6783, 0.2496, 0.5807], ["Ga", 0.7404, 0.1322, 0.9431], ["Ga", 0.5955, 0.0343, 0.3978], ["O", 0.9092, 0.8625, 0.8849], ["O", 0.8363, 0.6073, 0.2805], ["O", 0.166, 0.2172, 0.2114], ["Ta", 0.9518, 0.3239, 0.0294], ["O", 0.7247, 0.2554, 0.7259], ["Ta", 0.5532, 0.3628, 0.9573], ["Ta", 0.3965, 0.3412, 0.6787], ["O", 0.2671, 0.3163, 0.7866], ["O", 0.2251, 0.6578, 0.0766], ["O", 0.2057, 0.6282, 0.4873], ["O", 0.3168, 0.6259, 0.2601], ["O", 0.9073, 0.8097, 0.3397], ["O", 0.6666, 0.0917, 0.5373], ["Ta", 0.7685, 0.8936, 0.7943], ["Ga", 0.3163, 0.5454, 0.4008], ["O", 0.0924, 0.99, 0.7399], ["O", 0.72, 0.0407, 0.821], ["O", 0.1643, 0.8149, 0.9048], ["Ga", 0.8849, 0.6001, 0.8984], ["O", 0.1047, 0.0417, 0.4566], ["O", 0.0538, 0.8575, 0.5366], ["O", 0.2477, 0.3974, 0.1259], ["O", 0.0701, 0.5934, 0.2735], ["O", 0.7023, 0.5301, 0.5805], ["Ga", 0.7684, 0.9538, 0.5456], ["O", 0.2368, 0.4219, 0.365], ["O", 0.4193, 0.4306, 0.238], ["O", 0.6272, 0.3981, 0.3558], ["O", 0.2714, 0.5044, 0.9402], ["O", 0.4487, 0.5609, 0.4707], ["O", 0.6753, 0.4318, 0.8908], ["Ta", 0.9525, 0.5049, 0.3016], ["O", 0.0962, 0.4016, 0.5946], ["Ta", 0.9609, 0.3364, 0.5578], ["O", 0.4723, 0.5119, 0.0284], ["Ta", 0.8483, 0.5944, 0.613], ["O", 0.8803, 0.4191, 0.6842], ["O", 0.4189, 0.215, 0.1948], ["O", 0.8501, 0.2413, 0.922], ["O", 0.0174, 0.0389, 0.2638], ["Ta", 0.756, 0.7527, 0.349], ["Ta", 0.2981, 0.3017, 0.2721], ["Ta", 0.254, 0.3447, 0.9425], ["Ta", 0.1781, 0.657, 0.9085], ["O", 0.8002, 0.0229, 0.0495], ["Ga", 0.7977, 0.3622, 0.8163], ["O", 0.3089, 0.4563, 0.6091], ["O", 0.0068, 0.2975, 0.3884], ["O", 0.4292, 0.282, 0.3931], ["O", 0.6903, 0.9001, 0.4099], ["Ta", 0.5475, 0.2871, 0.2573], ["O", 0.698, 0.8366, 0.9316], ["Ta", 0.8035, 0.8222, 0.0539], ["O", 0.0369, 0.6153, 0.9132]]}, "run_times": ["r²SCAN and HSE06 on the channel's crystal in our DFT code (8 atoms): 26 s on 16 vCPUs (Intel Xeon).", "melt, quench and vibrations of the glass with PET-MAD, 6 runs (96 atoms): 1,334 to 1,470 s each on 4 vCPUs (AMD EPYC).", "r²SCAN relaxation of the glass in our DFT code, 6 runs (96 atoms): 262 to 1,346 s each on 16 vCPUs (Intel Xeon).", "levels of the glass in our DFT code, once with HSE06 and twice with dielectric-dependent PBE0, 6 runs (96 atoms): 199 to 404 s each on 16 vCPUs (AMD EPYC).", "melt and quench of the insulator on the channel with PET-MAD, 10 runs (219 atoms): 536 to 1,409 s each on 16 vCPUs (AMD EPYC, Intel Xeon).", "r²SCAN relaxation of the stack in our DFT code, 10 runs (219 atoms): 137 to 430 s each on 16 vCPUs (AMD EPYC, Intel Xeon)."]}